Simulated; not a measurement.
{"material": "amorphous SiO₂/largely crystalline HfO₂ with an oxide layer of 75% Sn and 25% La", "family": "dipole layers between amorphous silica and largely crystalline hafnia", "design": {"dopant": "Sn", "codopant": "La", "share": 25}, "added_cations_1e14_per_cm2": {"La": 1.81, "Sn": 5.44}, "method": "Learned potentials made this structure. NEP89 quenched the two films, and PET-MAD relaxed them, and then, with every mass set to 25 u, melted the middle of the stack at 5000 K, held it at 3200 K for 4.5 ps, cooled it to 1400 K in 9 ps and then to 100 K, and relaxed it. r²SCAN at 500 eV (PAW, Γ point, dipole correction) then relaxed it for up to 12 steps, towards 0.12 eV/Å. Atoms tagged 0 stayed where the potentials put them, and those tagged 2 moved as one body. The undoped stacks' and crystalline oxides' values were calculated beforehand in the DFT code, with the same PAW files. A threshold shift is the vacuum step of a blank, which is the same stack with a layer of HfO₂, less this stack's.", "check_against_measurements": "This method missed its check: for six elements, differences between mean shifts were 0.32 V off, where 0.25 was allowed and predicting no change gives 0.44. That supports a large change's direction, and not its size. The other quantities are unchecked. No measured shift was compared for Sn.", "limits": "There is no silicon channel, gate metal or fixed charge, and the layer was put at the interface by hand. The potentials have no explicit long-range electrostatics. PET-MAD's energies favour large dipoles more than r²SCAN's do, so it probably exaggerates differences between layers. The slab's free faces can set its gap. The melt's height is fixed by an assumed volume for each oxide, which the added thickness mostly repeats.", "note": "This is one small glass. Its step scatters from glass to glass by 0.6 to 1.2 V, depending on the layer, so only the mean of many is a prediction. A state's shares are as the DFT code divides it among the atoms, and another division would give other shares.", "zero_of_the_shifts": "The blank only adds HfO₂ to HfO₂, which should shift nothing, yet its vacuum step lies 0.26 ± 0.05 V from that of the stack with no layer, for an unknown cause. So the zero of these shifts is unsure by about that much, and those from the blank were mostly more negative than the measured ones. This layer's mean shift is negative from the blank and positive from the stack with no layer, so the calculation doesn't show which way it moves a threshold.", "threshold_shift_of_all_cells_V": {"mean": -0.218, "standard_error": 0.074, "cells": 124, "mean_from_the_stack_with_no_layer": 0.048}, "r2SCAN": {"vacuum_step_hafnia_less_silica_eV": -2.296, "slab_gap_eV": 3.104, "highest_filled_state_shares": {"O": 0.94, "Si": 0.03, "Hf": 0.0, "Sn": 0.0, "La": 0.02}, "lowest_empty_state_shares": {"O": 0.58, "Si": 0.03, "Hf": 0.03, "Sn": 0.35, "La": 0.01}, "threshold_shift_V": 0.616, "largest_force_left_eV_per_angstrom": 0.064, "dopants": {"La": {"effective_coordination_number": 4.87, "oxygen_bond_angstrom": 2.414, "share_of_its_oxygens_on_Si": 0.45, "share_of_its_oxygens_on_Hf": 0.36}, "Sn": {"effective_coordination_number": 4.85, "oxygen_bond_angstrom": 2.033, "share_of_its_oxygens_on_Si": 0.3, "share_of_its_oxygens_on_Hf": 0.52}}, "Si_O_Si_bridges": 43, "oxygens_on_one_Si": 10, "O_O_bonds": 0}, "structure_from_the_learned_potentials": {"cell_angstrom": [10.5, 10.5, 29.0], "elements": "O O Si O O Si O Si Si O O O Si O O O O O O O O O O Si O O O O O Si Si O Si Si O O O O Si O O O O Si Si O Si Si Si O O Si Si O Si O O O Si O O O Si O Si O O Si O O O Si O O Hf O O O Hf O Hf O O O O O O Hf O O Hf O O O O O Hf O Hf O Hf O Hf O Hf Hf O Hf Hf Hf O Hf O O Hf O O Hf O Hf O Hf O O O O O O O O Hf Hf O Hf O O O O Hf O Hf O O O O O Sn O O O O O Sn O O O Sn O O La O O O Sn Sn La Sn", "tags": "10111001000001111011110001100110010111100010001010000010110100100001101012122121121112211211112112221122221222212121212211221221111211122221121211111111111111111111111", "positions_angstrom": [[6.593, 7.07, 10.881], [4.267, 9.809, 8.7], [3.579, 0.663, 14.098], [0.354, 2.448, 13.773], [10.154, 0.242, 12.4], [1.011, 0.326, 6.653], [6.202, 9.382, 6.78], [6.217, 2.09, 12.931], [4.406, 6.244, 7.121], [1.91, 1.123, 5.551], [3.037, 5.492, 7.512], [6.726, 3.792, 5.092], [10.164, 8.204, 6.54], [1.253, 6.785, 9.799], [9.668, 8.226, 13.166], [3.752, 9.723, 14.77], [8.76, 3.462, 11.478], [7.624, 4.59, 7.51], [2.178, 9.291, 10.238], [5.03, 1.071, 13.386], [2.28, 0.712, 13.042], [2.957, 1.325, 9.813], [8.337, 10.475, 7.77], [10.288, 6.881, 9.081], [7.386, 8.302, 8.819], [1.849, 3.769, 9.233], [8.238, 9.248, 11.211], [5.408, 3.419, 7.374], [9.9, 5.67, 8.076], [2.38, 7.71, 10.539], [5.06, 7.185, 11.389], [10.489, 1.35, 7.358], [3.357, 1.663, 6.078], [2.311, 2.708, 10.376], [8.288, 2.269, 6.438], [1.046, 2.217, 11.265], [3.432, 3.497, 11.235], [3.136, 1.832, 15.178], [7.828, 7.949, 10.331], [9.252, 4.658, 5.588], [2.946, 2.609, 7.359], [0.332, 9.541, 5.927], [3.916, 7.295, 10.201], [2.288, 4.052, 7.687], [7.985, 3.82, 6.12], [8.599, 2.178, 9.074], [7.764, 2.742, 10.437], [4.647, 9.438, 7.159], [2.821, 10.346, 9.201], [0.233, 6.815, 5.905], [1.908, 10.267, 7.877], [6.268, 4.406, 8.363], [8.918, 1.454, 7.676], [4.84, 5.424, 5.756], [0.837, 1.325, 12.607], [10.433, 8.205, 8.154], [0.14, 5.037, 12.591], [6.625, 3.765, 9.796], [7.622, 9.087, 7.433], [9.172, 7.013, 10.243], [4.16, 0.255, 6.306], [5.475, 5.844, 8.33], [8.976, 9.598, 12.64], [4.175, 7.852, 6.912], [10.364, 5.351, 6.543], [8.543, 8.26, 6.38], [1.026, 4.237, 6.686], [4.14, 4.289, 12.451], [3.081, 4.478, 13.659], [4.233, 2.712, 5.162], [6.891, 1.746, 11.457], [5.255, 3.833, 5.777], [2.862, 7.11, 17.027], [6.67, 0.66, 23.848], [6.912, 2.641, 19.866], [6.673, 4.159, 23.858], [1.419, 0.658, 23.848], [3.344, 9.676, 18.302], [2.715, 9.4, 23.479], [5.975, 2.568, 18.109], [6.757, 5.942, 19.673], [9.44, 2.408, 22.089], [5.927, 0.643, 19.98], [0.31, 0.643, 20.178], [5.604, 4.183, 20.264], [9.112, 7.66, 23.9], [6.718, 5.906, 21.896], [4.323, 4.052, 17.788], [5.863, 4.112, 16.148], [6.715, 9.41, 21.891], [1.607, 5.865, 19.865], [2.847, 0.717, 20.255], [2.798, 7.564, 19.785], [3.463, 2.189, 18.238], [6.719, 2.416, 21.894], [8.61, 0.976, 16.592], [9.804, 0.629, 18.213], [1.467, 5.904, 21.896], [2.717, 2.404, 23.482], [6.671, 7.661, 23.849], [6.879, 9.186, 19.78], [10.018, 7.469, 16.579], [7.966, 9.406, 23.474], [4.187, 9.402, 22.089], [0.053, 0.658, 22.374], [7.968, 2.406, 23.478], [5.501, 7.678, 20.207], [7.967, 5.906, 23.481], [2.716, 5.901, 23.484], [0.052, 7.656, 22.375], [3.86, 7.654, 23.906], [1.114, 6.283, 16.361], [3.865, 4.152, 23.908], [8.664, 2.028, 19.149], [5.301, 7.654, 22.378], [0.283, 7.611, 20.205], [4.19, 5.904, 22.095], [9.555, 7.736, 18.519], [1.419, 7.653, 23.851], [0.056, 4.157, 22.379], [5.815, 0.753, 16.346], [1.816, 9.56, 19.783], [9.112, 0.654, 23.899], [9.438, 9.408, 22.083], [6.24, 7.216, 15.552], [3.86, 0.648, 23.902], [1.47, 2.414, 21.895], [0.544, 2.374, 18.136], [1.595, 7.047, 14.623], [0.481, 9.431, 18.239], [4.183, 7.755, 18.337], [5.306, 4.156, 22.382], [2.909, 4.472, 16.504], [1.912, 2.382, 19.727], [8.42, 3.835, 16.86], [4.192, 2.406, 22.095], [1.465, 9.405, 21.892], [9.115, 4.155, 23.902], [5.301, 0.654, 22.376], [8.108, 4.385, 19.751], [9.634, 3.88, 18.503], [1.422, 4.156, 23.857], [5.788, 9.135, 18.054], [9.44, 5.907, 22.092], [7.94, 10.008, 13.784], [8.273, 5.238, 14.355], [4.734, 0.631, 18.1], [4.643, 5.8, 12.168], [2.143, 7.494, 12.124], [7.421, 2.359, 14.097], [0.267, 5.714, 18.314], [5.505, 3.538, 12.837], [7.289, 5.578, 16.055], [5.188, 5.894, 18.28], [0.391, 4.071, 20.27], [8.056, 7.536, 20.035], [9.258, 3.845, 13.372], [4.922, 8.32, 12.486], [0.468, 4.544, 15.518], [7.269, 9.392, 15.795], [7.883, 6.376, 17.867], [8.434, 9.533, 18.494], [2.856, 4.361, 19.384], [2.017, 3.442, 14.978], [7.104, 2.37, 16.217], [3.954, 7.511, 14.327], [0.502, 6.86, 13.008]]}, "structure_after_r2SCAN": {"cell_angstrom": [10.5, 10.5, 29.0], "elements": "O O Si O O Si O Si Si O O O Si O O O O O O O O O O Si O O O O O Si Si O Si Si O O O O Si O O O O Si Si O Si Si Si O O Si Si O Si O O O Si O O O Si O Si O O Si O O O Si O O Hf O O O Hf O Hf O O O O O O Hf O O Hf O O O O O Hf O Hf O Hf O Hf O Hf Hf O Hf Hf Hf O Hf O O Hf O O Hf O Hf O Hf O O O O O O O O Hf Hf O Hf O O O O Hf O Hf O O O O O Sn O O O O O Sn O O O Sn O O La O O O Sn Sn La Sn", "tags": "10111001000001111011110001100110010111100010001010000010110100100001101012122121121112211211112112221122221222212121212211221221111211122221121211111111111111111111111", "positions_angstrom": [[6.588, 6.927, 10.823], [4.267, 9.809, 8.7], [3.425, 0.46, 13.865], [0.332, 2.314, 13.563], [9.982, 0.141, 12.289], [1.011, 0.326, 6.653], [6.202, 9.382, 6.78], [6.042, 1.896, 12.779], [4.406, 6.244, 7.121], [1.91, 1.123, 5.551], [3.037, 5.492, 7.512], [6.726, 3.792, 5.092], [10.164, 8.204, 6.54], [1.25, 6.782, 9.799], [9.528, 8.144, 13.074], [3.528, 9.548, 14.599], [8.693, 3.314, 11.529], [7.624, 4.59, 7.51], [2.176, 9.293, 10.218], [4.822, 0.854, 13.082], [2.127, 0.507, 12.82], [2.977, 1.325, 9.774], [8.337, 10.475, 7.77], [10.288, 6.881, 9.081], [7.386, 8.302, 8.819], [1.808, 3.764, 9.212], [8.074, 9.202, 11.162], [5.408, 3.419, 7.374], [9.9, 5.67, 8.076], [2.403, 7.718, 10.491], [5.059, 7.072, 11.338], [10.489, 1.35, 7.358], [3.357, 1.663, 6.078], [2.198, 2.64, 10.31], [8.288, 2.269, 6.438], [0.885, 2.037, 11.047], [3.204, 3.393, 11.307], [3.05, 1.675, 14.926], [7.779, 7.877, 10.304], [9.252, 4.658, 5.588], [2.946, 2.609, 7.359], [0.332, 9.541, 5.927], [3.925, 7.293, 10.153], [2.288, 4.052, 7.687], [7.985, 3.82, 6.12], [8.599, 2.178, 9.074], [7.717, 2.683, 10.421], [4.647, 9.438, 7.159], [2.827, 10.346, 9.185], [0.233, 6.815, 5.905], [1.908, 10.267, 7.877], [6.268, 4.406, 8.363], [8.918, 1.454, 7.676], [4.84, 5.424, 5.756], [0.711, 1.165, 12.402], [10.433, 8.205, 8.154], [0.091, 5.033, 12.289], [6.619, 3.764, 9.794], [7.622, 9.087, 7.433], [9.186, 7.018, 10.259], [4.16, 0.255, 6.306], [5.475, 5.844, 8.33], [8.82, 9.52, 12.571], [4.175, 7.852, 6.912], [10.364, 5.351, 6.543], [8.543, 8.26, 6.38], [1.026, 4.237, 6.686], [4.047, 4.193, 12.409], [3.044, 4.476, 13.661], [4.233, 2.712, 5.162], [6.782, 1.639, 11.321], [5.255, 3.833, 5.777], [2.617, 6.774, 16.733], [6.372, 0.246, 23.592], [6.633, 2.242, 19.62], [6.375, 3.746, 23.602], [1.12, 0.244, 23.593], [3.075, 9.284, 18.082], [2.416, 8.987, 23.224], [5.716, 2.181, 17.862], [6.463, 5.541, 19.43], [9.142, 1.994, 21.833], [5.622, 0.24, 19.729], [0.012, 0.231, 19.941], [5.306, 3.768, 20.007], [8.813, 7.246, 23.645], [6.42, 5.493, 21.64], [4.055, 3.651, 17.574], [5.56, 3.769, 15.968], [6.416, 8.996, 21.635], [1.314, 5.442, 19.609], [2.539, 0.312, 20.02], [2.491, 7.14, 19.503], [3.204, 1.778, 18.012], [6.421, 2.002, 21.638], [8.357, 0.615, 16.404], [9.537, 0.237, 17.984], [1.168, 5.49, 21.64], [2.418, 1.99, 23.226], [6.372, 7.247, 23.594], [6.58, 8.782, 19.536], [9.686, 7.12, 16.364], [7.668, 8.993, 23.219], [3.888, 8.989, 21.833], [-0.246, 0.244, 22.119], [7.669, 1.992, 23.223], [5.199, 7.283, 19.962], [7.669, 5.493, 23.226], [2.417, 5.488, 23.228], [-0.246, 7.243, 22.12], [3.562, 7.24, 23.65], [0.824, 6.012, 16.102], [3.566, 3.738, 23.652], [8.395, 1.641, 18.927], [5.002, 7.24, 22.123], [-0.013, 7.188, 19.965], [3.891, 5.49, 21.84], [9.25, 7.342, 18.306], [1.12, 7.24, 23.596], [-0.243, 3.743, 22.123], [5.577, 0.344, 16.142], [1.533, 9.148, 19.538], [8.813, 0.24, 23.644], [9.14, 8.994, 21.827], [5.952, 6.866, 15.38], [3.561, 0.235, 23.646], [1.171, 2.0, 21.639], [0.268, 1.98, 17.888], [1.307, 6.898, 14.444], [0.203, 9.023, 18.004], [3.906, 7.355, 18.09], [5.008, 3.742, 22.127], [2.504, 4.12, 16.422], [1.633, 1.981, 19.482], [8.161, 3.471, 16.606], [3.893, 1.993, 21.839], [1.167, 8.991, 21.636], [8.816, 3.741, 23.646], [5.002, 0.24, 22.12], [7.806, 3.986, 19.492], [9.35, 3.476, 18.266], [1.124, 3.743, 23.601], [5.512, 8.717, 17.806], [9.141, 5.493, 21.836], [7.775, 9.867, 13.713], [8.049, 5.048, 14.163], [4.472, 0.224, 17.844], [4.561, 5.666, 12.021], [2.13, 7.507, 12.076], [7.13, 2.041, 14.007], [-0.008, 5.314, 18.038], [5.37, 3.374, 12.749], [6.993, 5.214, 15.83], [4.87, 5.494, 18.071], [0.086, 3.674, 20.018], [7.754, 7.141, 19.818], [9.367, 3.873, 13.31], [4.948, 8.152, 12.488], [0.214, 4.332, 15.077], [7.076, 8.985, 15.59], [7.572, 5.994, 17.648], [8.153, 9.151, 18.288], [2.574, 3.938, 19.2], [1.897, 3.245, 14.726], [6.84, 1.983, 15.992], [3.719, 7.322, 14.19], [0.391, 6.859, 12.719]]}, "run_times": ["melt and quench of 2 cells with the learned potential PET-MAD, 64 runs (167 atoms): 2,199 to 6,487 s each on 4 vCPUs (AMD EPYC, Intel Xeon).", "r²SCAN relaxation, 127 runs (167 atoms): 126 to 1,233 s each on 16 vCPUs (AMD EPYC, Intel Xeon).", "HSE06 single point, 4 runs (167 atoms): 661 to 1,401 s each on 16 vCPUs (AMD EPYC, Intel Xeon)."]}